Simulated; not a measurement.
{"formula": "CaMg14NiO16", "space_group": "Pmmm", "property": "lattice thermal conductivity", "of": {"temperature_K": 600}, "method": {"name": "the phonons' Boltzmann equation with three-phonon, four-phonon and isotope scattering but none by spins, and wave-like tunnelling between branches, on forces from r²SCAN+U", "program": "The DFT code, phono3py 4.13 and FourPhonon 1.3, with our own scripts for the force constants", "known_error": "In our test of r²SCAN near 300 K on 44 crystals that are bonded in three dimensions, it lay typically 13% above single crystals' measured values and 50% above polycrystals', and one in ten was off by a factor of 2. None of those was a metal or a magnet, or held hydrogen."}, "notes": ["Ca and Mg are ordered here on sites with like surroundings, over which a real sample may mix them at random. The conductivity is the ordered model's. Scattering by disorder is left out, so the disordered alloy's may be several times lower, above all where it mixes unlike masses.", "The conductivity is a mean over directions, for the perfect lattice as it is at 0 K, whether or not that survives to this temperature.", "The force constants were fitted to the forces in 22 randomly displaced supercells, with Born charges found by perturbation theory with PBEsol+U, on the crystal as relaxed in that, with a U of 6.2 eV on Ni.", "The forces are those of the antiferromagnetic state that was calculated, at 0 K. Heat that the spins carry is left out, and so is their scattering of phonons. That scattering would lower the lattice's part, above all where the spins are disordered. In our test at 300 K, MnF₂, MnO and MnTe, and NiO and Fe₂O₃ with a U, came out at 0.7 to 1.4 times their measured conductivities, but Cr₂O₃ at 3.4 times.", "The strongest bonds set the cubic forces' share, which says little of a loosely held atom.", "The carriers' medians are weighted by the heat that each mode carries, and that of the free path needn't be the product of the other two. These medians follow whichever modes still carry the heat, so more scattering can raise them.", "Branches are counted from the lowest at each wavevector.", "The phonons' mesh has 175 wavevectors, and a listed mode's share of the heat is that of all its equivalent wavevectors together. The modes nearest Γ also stand for the longer waves that the mesh misses, so their shares, and those of the lowest frequencies, depend on the mesh.", "Tunnelling between branches is in the conductivity, and is left out of the shares of the heat and of the medians.", "This cell is nearly made up of copies of a smaller one, whose branches it folds together, so tunnelling's share isn't settled. In our test, on structures that a learned potential relaxed and with its forces, practically pure MgO, Si and AlN in cells of 16 to 64 atoms got 11 to 25% less conductivity than in their own cells, and up to 22% of it counted as tunnelling, against under 1%.", "An element's sites are numbered in the order in which the structure lists them.", "The heat capacity and the diffusivity too are the vibrations' alone.", "Wavevectors q are in the reciprocal axes of the conventional cell.", "The remaining notes are on the crystal's structure and ground state.", "In our tests on oxides of divalent Mn or Ni, the gap in r²SCAN with a U was mostly too narrow, by up to 1.8 eV.", "r²SCAN+U can choose the wrong magnetic order, or give one to a crystal that really has none."], "values": {"conductivity_W_per_m_K": 11, "conductivity_by_axis_W_per_m_K": {"a": 11, "b": 11, "c": 11}, "isotopically_pure_conductivity_W_per_m_K": 11, "conductivity_in_100_nm_grains_W_per_m_K": 6.8, "conductivity_by_axis_within_one_100_nm_grain_W_per_m_K": {"a": 7.0, "b": 6.6, "c": 6.7}, "frequency_below_which_heat_is_carried_in_100_nm_grains_cm-1": {"50%": 136, "90%": 347}, "percent_of_heat_by_the_lowest_three_branches_in_100_nm_grains": 58, "lattice_thermal_diffusivity_mm2_per_s": 2.8, "isochoric_heat_capacity_MJ_per_m3_K": 4.0, "heat_carriers": {"median_free_path_nm": 79, "median_speed_km_per_s": 5.8, "median_lifetime_ps": 14, "percent_of_heat_capacity_that_carries_half_the_heat": 0.2}, "frequency_below_which_heat_is_carried_cm-1": {"50%": 87, "90%": 268}, "percent_of_heat_by_frequency_cm-1": {"0 to 50": 22, "50 to 100": 33, "100 to 150": 20, "150 to 200": 9, "200 to 250": 4, "250 to 300": 3, "300 to 350": 2, "350 to 400": 1, "over 400": 4}, "percent_of_heat_by_branch": {"1": 22, "2": 45, "3": 9, "4": 5, "5": 3, "6": 1, "7 to 96": 16}, "modes_that_carry_the_most_heat": [{"branch": 1, "at": "q = (0, 0, 1/5)", "equivalent_wavevectors": 2, "frequency_cm-1": 47, "speed_km_per_s": 6.0, "lifetime_ps": 68, "percent_of_heat": 6.0}, {"branch": 2, "at": "q = (0, 1/5, 1/5)", "equivalent_wavevectors": 4, "frequency_cm-1": 67, "speed_km_per_s": 6.0, "lifetime_ps": 35, "percent_of_heat": 5.7}, {"branch": 2, "at": "q = (0, 1/5, 0)", "equivalent_wavevectors": 2, "frequency_cm-1": 48, "speed_km_per_s": 6.0, "lifetime_ps": 64, "percent_of_heat": 5.6}, {"branch": 2, "at": "q = (0, 0, 1/5)", "equivalent_wavevectors": 2, "frequency_cm-1": 48, "speed_km_per_s": 6.0, "lifetime_ps": 59, "percent_of_heat": 5.3}, {"branch": 1, "at": "q = (0, 1/5, 0)", "equivalent_wavevectors": 2, "frequency_cm-1": 48, "speed_km_per_s": 6.0, "lifetime_ps": 58, "percent_of_heat": 5.2}, {"branch": 1, "at": "q = (1/7, 0, 0)", "equivalent_wavevectors": 2, "frequency_cm-1": 66, "speed_km_per_s": 5.8, "lifetime_ps": 39, "percent_of_heat": 5.1}, {"branch": 2, "at": "q = (1/7, 0, 0)", "equivalent_wavevectors": 2, "frequency_cm-1": 68, "speed_km_per_s": 5.8, "lifetime_ps": 36, "percent_of_heat": 4.8}, {"branch": 2, "at": "q = (1/7, 0, 1/5)", "equivalent_wavevectors": 4, "frequency_cm-1": 82, "speed_km_per_s": 5.9, "lifetime_ps": 23, "percent_of_heat": 4.6}], "heat_capacity_weighted_anharmonic_linewidth_percent_of_frequency": 2.7, "that_linewidth_without_four_phonon_scattering_percent": 1.7, "cubic_forces_at_classical_thermal_displacements_percent_of_harmonic": 18, "four_phonon_percent_of_heat_carrying_phonons_scattering": 8, "tunnelling_percent_of_conductivity": null}, "structure": {"cell": {"a": 4.269, "b": 8.483, "c": 8.49}, "sites": [["Ca", "1a", 0, 0, 0], ["Mg", "1c", 0, 0, 0.5], ["Mg", "1g", 0, 0.5, 0.5], ["Mg", "2o", 0.5, 0.2567, 0], ["Mg", "2p", 0.5, 0.251, 0.5], ["Mg", "2s", 0.5, 0, 0.2556], ["Mg", "2t", 0.5, 0.5, 0.2494], ["Mg", "4u", 0, 0.2538, 0.2529], ["Ni", "1e", 0, 0.5, 0], ["O", "1b", 0.5, 0, 0], ["O", "1d", 0.5, 0, 0.5], ["O", "1f", 0.5, 0.5, 0], ["O", "1h", 0.5, 0.5, 0.5], ["O", "2m", 0, 0.2627, 0], ["O", "2n", 0, 0.2528, 0.5], ["O", "2q", 0, 0, 0.2637], ["O", "2r", 0, 0.5, 0.2537], ["O", "4v", 0.5, 0.2504, 0.2496]], "relaxed_in": "r²SCAN+U (U = 2.4 eV on Ni)", "starting_structure": "a calculated one from the Materials Project"}, "ground_state": {"method": "r²SCAN+U", "program": "dft", "energy_above_hull_meV_per_atom": 37, "magnetic_order": "antiferromagnetic"}, "notes_on_the_results": {"notes": ["The conductivity would be 10% higher without four-phonon scattering, and unchanged in the relaxation-time approximation.", "Our own correction for the longest sound waves, which phono3py's mesh samples poorly, gives 17% of the conductivity.", "The grains' walls are taken to scatter every phonon. The conductivity in grains includes 1.7 W/(m K) of tunnelling, which was calculated again with the walls' scattering added to the modes' widths. The values by axis within one grain include tunnelling.", "Tunnelling isn't calculated again for the mean values without four-phonon scattering and with one isotope of each element, but is held at 1.7 W/(m K).", "By the fitted force constants, the lowest optical mode at Γ is 180 cm⁻¹, moving the atoms mostly along c, with 54% of its kinetic energy on Ni, 20% on Mg, 14% on Ca and 12% on O; and the lowest mode of the waves that double the cell, at q = (0, 1/2, 0), is 111 cm⁻¹, moving the atoms mostly along c, with 44% of its kinetic energy on Mg (13% on Mg6 and 12% on Mg7), 31% on O and 25% on Ni. A mode can be low because its atoms are heavy, so these shares needn't show which atom is held most loosely.", "A separate calculation of its harmonic spectrum, by frozen waves, found no imaginary mode at its own wavevectors."]}, "run_times": {"this_property": ["Drawing of randomly displaced supercells: 6 s on 4 vCPUs (AMD EPYC).", "r²SCAN+U single point, 26 runs (spin-polarised): from 24 s (192 atoms, 2 k-points) to 2.1 min (320 atoms, 2 k-points) on 16 vCPUs, summing to 34 min.", "PBEsol+U single point, 2 runs (64 atoms, spin-polarised): 15 s (16 k-points) and 29 s (72 k-points) on 16 vCPUs (AMD EPYC).", "PBEsol+U relaxation (64 atoms, 16 k-points, spin-polarised, 5 steps): 22 s on 16 vCPUs (AMD EPYC).", "PBEsol+U single point with band energies, 3 runs (64 atoms, 72 k-points, spin-polarised): from 30 s (bands at 10 k-points) to 78 s (bands at 48 k-points) on 16 vCPUs (AMD EPYC), summing to 2.4 min.", "PBEsol+U DFPT permittivity and Born charges with their ground state (64 atoms, 16 k-points, further k-points of its own for the field's response, spin-polarised): 65 s on 16 vCPUs (AMD EPYC).", "phono3py and FourPhonon, phonon Boltzmann transport with three-phonon scattering and randomly sampled four-phonon processes, after a fit of force constants to given forces (32 atoms, 175 three-phonon q-points): 8.0 min on 16 vCPUs (AMD EPYC).", "Together these used 12 vCPU-hours."]}}